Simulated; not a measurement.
{"formula": "SrCu2SiS4", "space_group": "I222", "property": "electronic permittivity and Born charges", "method": {"name": "HSE06 perturbation theory, with the ions held, on the structure from r²SCAN", "program": "dft", "known_error": "In our tests of HSE06 on 19 crystals without moments, the electronic permittivity was typically 2% from the measured one, and at worst 35% too low."}, "notes": ["The indices and the reflectance, at normal incidence, hold well below the gap and above the vibrations, and the polarisability is by Clausius and Mossotti's relation. A single permittivity is a mean over directions, and the single index and the reflectance follow from the mean electronic permittivity. The principal indices are listed lowest first, and the birefringence is their spread.", "Tensors have x along a and y in the plane of a and b, and a Born tensor is that of the atom at its site's listed position, with a row for each direction of the field.", "The remaining notes are on the crystal's structure and ground state.", "r²SCAN puts Cu's and Ag's filled d levels too high, so such a compound's gap is typically 0.6 to 1.1 eV too narrow, and can close."], "caution": "Some of these results are doubtful; see the notes after them.", "values": {"electronic_permittivity": 5.49, "refractive_index": 2.34, "principal_refractive_indices": [2.281, 2.34, 2.409], "birefringence": 0.128, "reflectance_below_the_gap": 0.162, "electronic_polarisability_Å3_per_formula_unit": 23.2, "electronic_permittivity_tensor": [[5.81, 0, 0], [0, 5.48, 0], [0, 0, 5.2]], "born_charges_e": [{"site": "Sr", "mean": 2.67, "tensor": [[2.23, 0, 0], [0, 2.86, 0], [0, 0, 2.93]]}, {"site": "Cu", "mean": 0.89, "tensor": [[0.86, -0.28, 0], [-0.33, 1.13, 0], [0, 0, 0.67]]}, {"site": "Si", "mean": 2.81, "tensor": [[3.11, 0, 0], [0, 2.34, 0], [0, 0, 2.98]]}, {"site": "S", "mean": -1.81, "tensor": [[-1.76, -0.57, 0.11], [-0.37, -1.87, 0.35], [-0.01, 0.37, -1.81]]}]}, "structure": {"cell": {"a": 6.17, "b": 6.789, "c": 7.741}, "sites": [["Sr", "2a", 0, 0, 0], ["Cu", "4j", 0, 0.5, 0.179], ["Si", "2c", 0, 0, 0.5], ["S", "8k", 0.2008, 0.1801, 0.34]], "relaxed_in": "r²SCAN", "starting_structure": "a calculated one from the Alexandria database"}, "ground_state": {"method": "r²SCAN", "program": "dft", "energy_above_hull_meV_per_atom": 39, "magnetic_order": "none"}, "notes_on_the_results": {"notes": ["Where the gap without exact exchange is narrow or closed, as it is here, HSE06's electronic permittivity can be far off.", "The structure's stability wasn't tested in HSE06. In r²SCAN a vibration at Γ is imaginary, at 46i cm⁻¹."]}, "run_times": {"this_property": ["HSE06 single point (8 atoms, 4×4×4 k-mesh): 31 s on 16 vCPUs (Intel Xeon).", "HSE06 DFPT permittivity and Born charges with their ground state (8 atoms, 4×4×4 k-mesh, further k-points of its own for the field's response): 83 s on 16 vCPUs (Intel Xeon).", "Together these used 30 vCPU-minutes."]}}